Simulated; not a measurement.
{"formula": "Ba2IrO6", "space_group": "P6_3mc", "property": "plasma frequency and Fermi velocity", "method": {"name": "r²SCAN", "program": "The DFT code and BoltzTraP2 26.3.1", "known_error": "In our tests on 28 metals, its plasma frequencies missed the measured ones by 13% in the median and were mostly too high, most of all in the magnets Fe and FeSn, at 1.7 and 2.6 times the measured."}, "notes": ["BoltzTraP2 interpolated the bands from 448 irreducible k-points. The sums over the Fermi surface are at 300 K, without spin–orbit coupling. The plasma frequency is Drude's, unscreened. All electrons are taken to have one mean free path λ, which isn't calculated. Correlations that make electrons heavier are left out.", "These are the figures of the magnetic order that is given, and can change much with that order.", "The remaining notes are on the crystal's structure and ground state.", "Without a U, r²SCAN can turn an insulating oxide or halide with moments into a metal.", "The magnetic orders were compared without spin–orbit coupling, which is strong on Ir, and can change which is lowest.", "r²SCAN can give a metal moments that are too large, or that the real one lacks, and can choose the wrong order."], "caution": "The crystal's structure or ground state is in some doubt; see the notes after the results.", "structure": {"cell": {"a": 5.732, "c": 9.283}, "sites": [["Ba", "2a", 0, 0, 0], ["Ba", "2b", "1/3", "2/3", 0.2349], ["Ir", "2b", "1/3", "2/3", 0.8495], ["O", "6c", 0.1762, 0.8238, 0.7397], ["O", "6c", 0.4856, 0.5144, 0.9686]], "relaxed_in": "r²SCAN", "starting_structure": "a calculated one from the Alexandria database"}, "values": {"plasma_frequency_eV": 0.63, "rms_fermi_velocity_1e5_m_per_s": 0.88, "resistivity_times_mean_free_path_1e-16_ohm_m2": 118, "lowest_plasma_frequency_eV": 0.5, "highest_plasma_frequency_eV": 0.69, "resistivity_times_mean_free_path_along_best_axis_1e-16_ohm_m2": 103, "resistivity_times_mean_free_path_along_worst_axis_1e-16_ohm_m2": 163, "spin_polarisation_of_current_percent": 96}, "ground_state": {"method": "r²SCAN", "program": "dft", "energy_above_hull_meV_per_atom": 73, "magnetic_order": "ferromagnetic"}, "notes_on_the_results": {"notes": ["The plasma frequency is 0.69 eV in the ab plane and 0.50 along c, with a root mean square of 0.63.", "The resistivity times λ is 103 × 10⁻¹⁶ Ω m² in the ab plane and 163 along c, with a harmonic mean of 118.", "The mean plasma frequency is 0.62 eV for the majority spin and 0.09 eV for the minority spin, which add in squares. In these sums the two spins have 0.28 and 0.00 states per eV and atom. With one relaxation time, the current's spin polarisation is 96%, in favour of the majority spin.", "The remaining notes are on the crystal's structure and ground state.", "The Ir ions lie on a symmetry axis and, by a rough count from the net moment, may have their d level partly filled. Uniform strains that split it led to no clearly lower state, but no run started from a Jahn–Teller distortion that alternates from ion to ion. So r²SCAN could have missed a gap that needs such a distortion, or an order of the orbitals or charges.", "Spin–orbit coupling takes the ground state's density of states at the Fermi level from 0.38 to 0.60 per eV per atom. So large a change may come from a sharp peak, and is then unreliable."]}, "run_times": {"this_property": ["r²SCAN single point with band energies, 7 runs (18 atoms, 486 k-points, spin-polarised): from 33 s (bands at 30 k-points) to 1.8 min (bands at 320 k-points) on 16 vCPUs (AMD EPYC), summing to 8.7 min.", "BoltzTraP2, band interpolation and Boltzmann transport, 4 runs (18 atoms): from 3 s (9 bands, 30 irreducible k-points) to 5 s (10 bands, 448 irreducible k-points) on 4 vCPUs (AMD EPYC), summing to 15 s.", "Together these used 2.3 vCPU-hours."]}}